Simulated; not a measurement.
{"formula": "PaTcH5", "space_group": "Immm", "property": "electric field gradients and quadrupole couplings", "method": {"name": "r²SCAN", "program": "dft", "known_error": "In our tests on 74 crystals, none a known magnet or with a U, 83 quadrupole couplings lay typically 10% from the measured ones, but small ones can be far off, and in four salts with nearly degenerate d orbitals Fe's Mössbauer splittings were mostly 1.6 to 3 times too large."}, "notes": ["The gradients are for atoms at rest. Vzz is the tensor's principal value of largest size. A coupling is the size of eQVzz/h, for the isotope's tabulated quadrupole moment Q (Stone, IAEA, INDC(NDS)-0833, 2021). A site's number counts its element's sites in the structure's order.", "Spin–orbit coupling is left out, which can move the gradients at and beside Pa. In our tests it moved some heavy elements' by next to nothing, and Bi's in Bi₂Se₃ by over half.", "The gradients are those of the magnetic state, whose order, uneven filling of the orbitals or slight distortion can give a site a gradient or an asymmetry that the structure's symmetry forbids. Where it makes a site's atoms differ, the largest is given. An NQR line leaves out the hyperfine field of that order, which would split it.", "Our tests had no ²H.", "The remaining notes are on the crystal's structure and ground state.", "Few compounds of Pa have been made, so a missing competing phase is likelier than usual.", "A partly filled 5f shell has several states in r²SCAN, and a calculation can end in one that is up to 0.1 eV per atom above the lowest, with another gap and another ranking of the magnetic orders. In our tests, r²SCAN's volumes for metals with moments on uranium, plutonium or americium ran from 6% too small to 15% too large.", "The ground state's moments on protactinium are the spins alone, without the orbital moments that spin–orbit coupling brings. The real moments on protactinium, and their order, may be quite different, and in many such metals they vanish.", "DFT can miss strong correlation in the 5f bands of protactinium, so the real states at the Fermi level may be quite different."], "caution": "Some of these results are doubtful; see the notes after them.", "structure": {"cell": {"a": 3.873, "b": 4.62, "c": 6.577}, "sites": [["Pa", "2a", 0, 0, 0], ["Tc", "2c", 0.5, 0.5, 0], ["H", "2d", 0.5, 0, 0.5], ["H", "8l", 0, 0.2803, 0.325]], "relaxed_in": "r²SCAN", "starting_structure": "a calculated one from the Alexandria database"}, "values": {"sites": {"Pa": {"Vzz_1e21_V_per_m2": null}, "Tc": {"Vzz_1e21_V_per_m2": 19.4, "asymmetry": 0.19, "isotope": "99Tc", "quadrupole_coupling_size_MHz": 60.4, "highest_NQR_line_MHz": 10.0}, "H1": {"Vzz_1e21_V_per_m2": -0.69, "asymmetry": 0.05, "Vzz_axis": "along c", "isotope": "2H", "quadrupole_coupling_size_MHz": 0.048, "highest_NQR_line_MHz": 0.036}, "H2": {"Vzz_1e21_V_per_m2": 0.75, "asymmetry": 0.13, "Vzz_axis": "towards a neighbouring Tc", "isotope": "2H", "quadrupole_coupling_size_MHz": 0.052, "highest_NQR_line_MHz": 0.041}}}, "ground_state": {"method": "r²SCAN", "program": "dft", "energy_above_hull_meV_per_atom": 3, "magnetic_order": "antiferromagnetic"}, "notes_on_the_results": {"notes": ["In 10²¹ V/m², Vzz comes out as +23.8 (asymmetry 0.63) at Pa. That isn't given as a value, since the f shell may be partly filled, and this calculation can't be relied on for which of its orbitals are filled.", "At Tc, a coarser mesh of k-points may change the gradient by up to a quarter, or by 0.04 × 10²¹ V/m² where it is small.", "The remaining notes are on the crystal's structure and ground state.", "Only some starts reach its moments, and DFT often gives such a metal moments that the real one lacks, so this one's may not be real.", "Spin–orbit coupling takes the ground state's density of states at the Fermi level from 0.19 to 0.24 per eV per atom."]}, "run_times": {"this_property": ["r²SCAN single point with electric field gradients, 2 runs (14 atoms, spin-polarised): 35 s (768 k-points) and 38 s (1,764 k-points) on 16 vCPUs (Intel Xeon)."]}}